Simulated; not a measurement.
{"formula": "TaNiIr", "space_group": "P6_3/mmc", "property": "Bader charges", "method": {"name": "r²SCAN, with Bader's analysis of the density", "program": "our DFT code", "known_error": "In our tests on over 100 crystals, our DFT code's and VASP's mean charges of an element differed by 0.01 e in the median, and by about 0.3 e at most, in perchlorates, where our DFT code's match a calculation with all the electrons."}, "notes": ["A Bader charge is not an oxidation state: in a salt it's usually smaller, and in an alloy it also counts how the atoms share the space.", "Our own script averages the atoms' charges, and gives any maximum of the density on a bond between two like atoms of a non-metal or metalloid to those atoms.", "Electrons between the atoms, as in an electride, count as an atom's unless the density has a maximum there.", "The values leave out spin–orbit coupling."], "structure": {"cell": {"a": 4.248, "c": 5.357}, "sites": [["Ta", "2c", "1/3", "2/3", 0.25], ["Ni", "2d", "1/3", "2/3", 0.75], ["Ir", "2a", 0, 0, 0]], "relaxed_in": "r²SCAN", "starting_structure": "a calculated one from the Alexandria database"}, "values": {"mean_charges_e": {"Ta": 1.59, "Ni": -0.46, "Ir": -1.13}, "mean_basin_volumes_Å3": {"Ta": 12.1, "Ni": 11.6, "Ir": 18.1}}, "ground_state": {"method": "r²SCAN", "program": "our DFT code", "energy_above_hull_meV_per_atom": 33, "magnetic_order": "none"}, "run_times": {"this_property": ["Our DFT code, r²SCAN single point with Bader charges (6 atoms, 1,296 k-points): 17 s on 4 vCPUs (AMD EPYC)."]}}